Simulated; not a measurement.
{"material": "amorphous Mo₄₂Cu₂₄Ta₂₁Al₁₃", "family": "amorphous metals", "design": {"base": "Mo", "second": "Al", "second_percent": 13, "third": "Ta", "third_percent": 21, "fourth": "Cu", "fourth_percent": 24}, "nominal_atomic_percent": {"Al": 13.0, "Cu": 24.0, "Mo": 42.0, "Ta": 21.0}, "method": "One cell of this glass, which learned potentials quenched from the melt and DFT then relaxed. One cell's values scatter about the glass's. So fast a quench leaves more disorder than a real glass has, and the composition may really crystallise or unmix. VASP then calculated the cells in r²SCAN at one k-point, without spin. A cell counts as relaxed if no force is over 0.15 eV/Å. For the moduli, our DFT code relaxed the atoms of this cell further, to a tolerance of 0.01 eV/Å, in r²SCAN at one k-point, at VASP's volume and with spin treated as in VASP. No atom moved by more than 0.02 Å. Our DFT code then relaxed the atoms again under each of six strains, at ±1%. A cell gives no moduli if an atom then moves by over 0.15 Å. One k-point is coarse for a metal, so a finer mesh could move the moduli either way. The moduli are Voigt's averages, an upper bound. Neighbours are counted within the mean of their solid-angle shells, and their means are over the atoms. The mean bond length averages each kind of bond's median. The formation energy is from the elements' crystals and molecules, whose runs had their own cutoff and k-meshes, with no correction.", "check_against_measurements": {"summary": "Against measurements on amorphous metals, this method's mean error, and its root-mean-square error in a change, were: density 3% high and 9% (31 cases); Young's modulus 9% low and 17% (58 cases, and 2 with no value). Over amorphous materials of all sorts, they were 1% high and 2% for 50 bond lengths, and 1% high and 13% for 53 coordination numbers. No formation energy or thermal conductivity was compared. Magnetisations were compared almost only for alloys rich in Fe, Co and Ni. The spins start parallel, so a dilute alloy can keep a moment here and really be no ferromagnet, as Co₄₅Y₅₅ did, with 0.12 T. Moduli for which DFT relaxed the atoms under strain, as here, weren't compared with measurements. In those that were, a learned potential proposed how the atoms shift, which relaxes them less fully, and so gives stiffer values. So this record's method is probably further below measured moduli, on average, than that comparison shows.", "properties": {"density": {"bar": "missed, with an error in a change of 9%, against a bar of 5.5% and 80% for predicting no change", "least_change_taken_as_resolved": "10%"}, "Young's modulus": {"bar": "unchecked", "least_change_taken_as_resolved": "22%"}}}, "atoms_in_the_cell": {"Al": 13, "Cu": 24, "Mo": 42, "Ta": 21}, "density_g_per_cm3": 10.465, "youngs_modulus_gpa": 126.311, "mean_coordination": 12.54, "mean_bond_length_angstrom": 2.805, "formation_energy_ev_per_atom": 0.153, "bulk_modulus_gpa": 187.807, "shear_modulus_gpa": 45.504, "failures": [], "structure_from_the_learned_potential": {"cubic_cell_side_angstrom": 11.546, "positions_angstrom": {"Al": [[4.443, 3.851, 5.469], [1.679, 4.645, 10.651], [6.001, 3.243, 8.998], [3.295, 3.484, 3.216], [4.643, 0.998, 8.204], [5.742, 6.109, 1.012], [1.893, 1.335, 8.351], [8.17, 4.769, 0.92], [1.398, 5.823, 4.498], [9.197, 7.648, 5.192], [9.243, 7.19, 11.387], [7.014, 4.287, 5.144], [0.443, 2.054, 6.06]], "Cu": [[3.897, 7.631, 8.531], [8.436, 1.931, 8.153], [10.911, 1.379, 8.389], [11.171, 4.184, 5.375], [2.915, 6.24, 2.629], [7.524, 0.435, 6.557], [0.659, 7.353, 2.237], [7.1, 6.762, 5.887], [2.041, 3.702, 5.355], [8.871, 11.149, 2.115], [7.132, 11.511, 8.872], [2.921, 7.741, 4.538], [1.122, 5.202, 1.306], [10.277, 5.748, 1.598], [2.423, 8.941, 2.454], [10.609, 6.077, 3.9], [8.934, 2.79, 5.832], [0.099, 11.247, 10.232], [0.177, 7.016, 11.47], [0.706, 10.683, 8.071], [3.764, 3.372, 7.757], [6.107, 2.423, 6.606], [2.333, 11.413, 1.546], [9.153, 5.329, 5.728]], "Mo": [[10.602, 9.178, 6.774], [9.097, 0.675, 10.776], [8.477, 3.124, 10.383], [5.416, 5.399, 7.28], [2.967, 5.911, 6.725], [5.112, 6.006, 4.053], [4.933, 1.531, 4.215], [10.408, 3.216, 0.817], [3.186, 10.538, 7.224], [4.272, 10.043, 0.612], [3.677, 4.45, 0.91], [7.676, 9.353, 6.872], [9.645, 8.303, 2.563], [1.713, 8.387, 6.954], [3.778, 10.389, 4.033], [0.013, 10.32, 2.759], [2.858, 0.119, 10.519], [1.515, 6.726, 9.154], [7.194, 5.71, 10.073], [9.558, 10.554, 8.617], [6.873, 10.767, 0.184], [0.27, 2.427, 10.4], [5.954, 3.611, 0.031], [7.87, 4.641, 7.872], [5.676, 1.129, 10.668], [1.941, 2.548, 0.917], [9.962, 0.339, 6.368], [3.177, 1.408, 5.976], [7.287, 8.549, 1.286], [2.37, 9.29, 9.732], [10.296, 3.898, 7.822], [5.314, 8.099, 10.879], [3.484, 2.647, 10.255], [6.148, 10.867, 2.789], [6.119, 3.791, 2.678], [4.872, 8.092, 2.593], [0.013, 6.381, 7.047], [1.246, 4.008, 8.061], [6.416, 7.433, 8.347], [6.749, 8.841, 4.216], [11.167, 8.495, 9.38], [5.398, 10.926, 5.783]], "Ta": [[9.16, 7.053, 8.073], [0.812, 10.956, 5.443], [9.083, 3.825, 3.317], [7.669, 6.408, 3.195], [7.828, 1.908, 1.395], [11.364, 0.736, 1.076], [2.92, 7.183, 0.147], [10.476, 5.179, 9.964], [9.823, 9.841, 0.137], [0.265, 8.401, 4.532], [4.25, 5.357, 9.839], [10.376, 1.314, 3.784], [1.105, 9.487, 0.373], [4.616, 1.335, 1.544], [4.805, 8.252, 6.153], [7.542, 1.305, 4.132], [7.802, 9.001, 9.888], [5.07, 10.009, 9.099], [9.256, 10.256, 4.531], [1.861, 1.164, 3.593], [0.409, 3.486, 3.001]]}}, "structure_relaxed_by_dft": {"cubic_cell_side_angstrom": 11.548, "positions_angstrom": {"Al": [[4.439, 3.818, 5.389], [1.616, 4.738, 10.738], [5.975, 3.275, 8.967], [3.258, 3.548, 3.164], [4.693, 1.002, 8.206], [5.765, 6.146, 1.035], [1.853, 1.357, 8.435], [8.162, 4.789, 0.901], [1.429, 5.735, 4.292], [9.227, 7.642, 5.172], [9.208, 7.171, 11.408], [7.019, 4.31, 5.159], [0.411, 2.02, 6.184]], "Cu": [[3.907, 7.615, 8.504], [8.356, 1.939, 8.141], [10.814, 1.378, 8.491], [11.128, 4.101, 5.316], [3.07, 6.3, 2.506], [7.456, 0.406, 6.542], [0.705, 7.387, 2.2], [7.139, 6.759, 5.891], [1.989, 3.661, 5.345], [8.852, 11.148, 2.123], [7.184, 11.472, 8.881], [2.92, 7.667, 4.493], [1.18, 5.166, 1.463], [10.29, 5.742, 1.593], [2.526, 8.914, 2.38], [10.613, 6.053, 3.88], [8.906, 2.765, 5.823], [0.128, 11.329, 10.264], [0.175, 6.931, 11.468], [0.655, 10.707, 8.087], [3.715, 3.382, 7.712], [6.074, 2.427, 6.557], [2.389, 11.416, 1.622], [9.17, 5.316, 5.712]], "Mo": [[10.627, 9.149, 6.793], [9.098, 0.675, 10.814], [8.491, 3.134, 10.355], [5.356, 5.418, 7.223], [2.861, 5.87, 6.683], [5.16, 6.039, 4.106], [4.792, 1.403, 4.148], [10.402, 3.227, 0.792], [3.172, 10.526, 7.29], [4.28, 10.064, 0.574], [3.669, 4.415, 0.828], [7.744, 9.357, 6.901], [9.688, 8.347, 2.593], [1.774, 8.429, 6.911], [3.499, 10.341, 4.235], [0.062, 10.268, 2.762], [2.959, 0.091, 10.545], [1.507, 6.747, 9.106], [7.262, 5.677, 10.033], [9.564, 10.523, 8.657], [6.922, 10.805, 0.183], [0.285, 2.478, 10.414], [5.938, 3.652, 0.009], [7.889, 4.62, 7.837], [5.746, 1.137, 10.627], [1.91, 2.502, 0.912], [9.906, 0.316, 6.443], [3.151, 1.405, 6.071], [7.323, 8.638, 1.328], [2.384, 9.321, 9.663], [10.323, 3.882, 7.784], [5.389, 8.129, 10.873], [3.488, 2.704, 10.252], [6.09, 10.882, 2.789], [6.076, 3.83, 2.705], [4.958, 8.146, 2.644], [0.001, 6.332, 6.904], [1.254, 4.141, 8.147], [6.438, 7.411, 8.314], [6.722, 8.893, 4.321], [11.161, 8.487, 9.45], [5.336, 10.947, 5.801]], "Ta": [[9.217, 7.057, 8.026], [0.757, 10.956, 5.473], [9.054, 3.78, 3.309], [7.669, 6.431, 3.189], [7.806, 1.94, 1.367], [11.392, 0.75, 1.17], [2.916, 7.245, 0.005], [10.418, 5.168, 9.946], [9.852, 9.81, 0.157], [0.307, 8.344, 4.539], [4.234, 5.351, 9.848], [10.35, 1.272, 3.884], [1.128, 9.538, 0.336], [4.712, 1.363, 1.485], [4.812, 8.227, 6.132], [7.465, 1.306, 4.098], [7.823, 8.975, 9.878], [5.118, 10.011, 9.11], [9.319, 10.247, 4.525], [1.876, 1.161, 3.705], [0.372, 3.364, 2.995]]}}, "run_times": ["tight r²SCAN relaxation in our DFT code, 6 runs (100 atoms): 47 to 117 s each on 16 vCPUs (AMD EPYC, Intel Xeon).", "r²SCAN relaxations in our DFT code at a strain of each sign, 35 runs (100 atoms): 73 to 301 s each on 16 vCPUs (AMD EPYC, Intel Xeon)."]}